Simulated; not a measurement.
{"formula": "ZrTi2Zn9", "space_group": "R-3m", "property": "Bader charges", "method": {"name": "r²SCAN, with Bader's analysis of the density", "program": "our DFT code", "known_error": "In our tests on over 100 crystals, our DFT code's and VASP's mean charges of an element differed by 0.01 e in the median, and by about 0.3 e at most, in perchlorates, where our DFT code's match a calculation with all the electrons."}, "notes": ["Sites are numbered by element in the order of the structure's list, and are given only where an element's atoms differ by 0.05 e or more.", "A Bader charge is not an oxidation state: in a salt it's usually smaller, and in an alloy it also counts how the atoms share the space.", "Our own script averages the atoms' charges, and gives any maximum of the density on a bond between two like atoms of a non-metal or metalloid to those atoms.", "Electrons between the atoms, as in an electride, count as an atom's unless the density has a maximum there.", "The remaining notes are on the crystal's structure and ground state.", "r²SCAN can give a metal moments that are too large, or that the real one lacks, and can choose the wrong order."], "values": {"mean_charges_e": {"Zr": 1.41, "Ti": 1.16, "Zn": -0.41}, "charges_of_unlike_sites_e": {"Zn1": -0.51, "Zn2": -0.34, "Zn3": -0.42}, "mean_basin_volumes_Å3": {"Zr": 16.7, "Ti": 12.8, "Zn": 15.3}}, "structure": {"cell": {"a": 5.056, "c": 24.423}, "sites": [["Zr", "3a", 0, 0, 0], ["Ti", "6c", 0, 0, 0.1449], ["Zn", "3b", 0, 0, 0.5], ["Zn", "6c", 0, 0, 0.3346], ["Zn", "18h", 0.1634, 0.8366, 0.2479]], "relaxed_in": "r²SCAN", "starting_structure": "a calculated one from the Alexandria database"}, "ground_state": {"method": "r²SCAN", "program": "our DFT code", "energy_above_hull_meV_per_atom": 27, "magnetic_order": "antiferromagnetic"}, "run_times": {"this_property": ["Our DFT code, r²SCAN single point with Bader charges (24 atoms, 256 k-points, spin-polarised): 72 s on 16 vCPUs (AMD EPYC)."]}}